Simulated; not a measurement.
{"material": "amorphous SiO₂/largely crystalline HfO₂ with an oxide layer of 75% Sn and 25% Ag", "family": "dipole layers between amorphous silica and largely crystalline hafnia", "design": {"dopant": "Sn", "codopant": "Ag", "share": 25}, "added_cations_1e14_per_cm2": {"Ag": 1.81, "Sn": 5.44}, "method": "Learned potentials made this structure. NEP89 quenched the two films, and PET-MAD relaxed them, and then, with every mass set to 25 u, melted the middle of the stack at 5000 K, held it at 3200 K for 4.5 ps, cooled it to 1400 K in 9 ps and then to 100 K, and relaxed it. r²SCAN at 500 eV (PAW, Γ point, dipole correction) then relaxed it for up to 12 steps, towards 0.12 eV/Å. Atoms tagged 0 stayed where the potentials put them, and those tagged 2 moved as one body. The undoped stacks' and crystalline oxides' values were calculated beforehand in the DFT code, with the same PAW files. A threshold shift is the vacuum step of a blank, which is the same stack with a layer of HfO₂, less this stack's.", "check_against_measurements": "This method missed its check: for six elements, differences between mean shifts were 0.32 V off, where 0.25 was allowed and predicting no change gives 0.44. That supports a large change's direction, and not its size. The other quantities are unchecked. No measured shift was compared for Ag. No measured shift was compared for Sn.", "limits": "There is no silicon channel, gate metal or fixed charge, and the layer was put at the interface by hand. The potentials have no explicit long-range electrostatics. PET-MAD's energies favour large dipoles more than r²SCAN's do, so it probably exaggerates differences between layers. The slab's free faces can set its gap. The melt's height is fixed by an assumed volume for each oxide, which the added thickness mostly repeats.", "note": "This is one small glass. Its step scatters from glass to glass by 0.6 to 1.2 V, depending on the layer, so only the mean of many is a prediction. A state's shares are as the DFT code divides it among the atoms, and another division would give other shares.", "zero_of_the_shifts": "The blank only adds HfO₂ to HfO₂, which should shift nothing, yet its vacuum step lies 0.26 ± 0.05 V from that of the stack with no layer, for an unknown cause. So the zero of these shifts is unsure by about that much, and those from the blank were mostly more negative than the measured ones. This layer's mean shift is negative from the blank and positive from the stack with no layer, so the calculation doesn't show which way it moves a threshold.", "threshold_shift_of_all_cells_V": {"mean": -0.268, "standard_error": 0.071, "cells": 116, "mean_from_the_stack_with_no_layer": 0.018}, "r2SCAN": {"vacuum_step_hafnia_less_silica_eV": -0.786, "slab_gap_eV": 2.387, "highest_filled_state_shares": {"Si": 0.01, "O": 0.51, "Hf": 0.0, "Sn": 0.01, "Ag": 0.47}, "lowest_empty_state_shares": {"Si": 0.05, "O": 0.57, "Hf": 0.04, "Sn": 0.27, "Ag": 0.07}, "threshold_shift_V": -0.908, "largest_force_left_eV_per_angstrom": 0.57, "dopants": {"Ag": {"effective_coordination_number": 3.02, "oxygen_bond_angstrom": 2.377, "share_of_its_oxygens_on_Si": 0.6, "share_of_its_oxygens_on_Hf": 0.2}, "Sn": {"effective_coordination_number": 4.93, "oxygen_bond_angstrom": 2.035, "share_of_its_oxygens_on_Si": 0.46, "share_of_its_oxygens_on_Hf": 0.46}}, "Si_O_Si_bridges": 39, "oxygens_on_one_Si": 17, "O_O_bonds": 0}, "structure_from_the_learned_potentials": {"cell_angstrom": [10.5, 10.5, 29.0], "elements": "Si O O O O O Si O O O O O Si Si O Si O O O Si O O O Si O Si Si Si O O Si Si O Si Si Si O O O Si Si O Si O O Si O O O O O Si O Si O O O O Si O Si O Si O O O O O O O O O O O O O O O Hf Hf O O O O O Hf Hf Hf Hf O O O O O O O Hf O Hf Hf O Hf O Hf Hf O O O O O Hf O O O O O O Hf O O O Hf O O Hf Hf O Hf O O Hf O Hf Hf O Hf O O O O O O Hf Hf O Sn O O Sn Sn O O O O O O Ag Sn O O O Sn Sn O Ag", "tags": "110111110011111110000100100001110110001000001000001010101010001011100111111222121221212111212211212222212221112112122112121111122212212211122211111111111111111111111", "positions_angstrom": [[9.394, 1.67, 11.662], [0.392, 8.743, 14.206], [5.498, 1.942, 7.722], [4.957, 7.463, 11.728], [7.769, 1.729, 11.688], [3.49, 8.274, 9.638], [2.632, 6.933, 9.317], [7.546, 3.718, 13.749], [8.62, 5.064, 6.622], [3.021, 6.167, 7.928], [3.945, 5.09, 12.815], [8.522, 4.953, 11.677], [4.837, 8.633, 10.412], [6.368, 9.869, 14.86], [6.437, 6.262, 13.768], [0.537, 9.474, 15.656], [5.883, 5.276, 10.89], [2.45, 4.68, 5.719], [6.457, 4.384, 7.951], [3.416, 8.642, 6.183], [3.221, 0.674, 7.362], [8.027, 5.883, 9.293], [1.993, 8.897, 6.979], [6.089, 3.212, 6.899], [6.949, 8.95, 16.026], [8.752, 9.887, 7.244], [2.376, 6.126, 6.413], [6.188, 8.374, 7.734], [5.011, 3.895, 5.896], [3.802, 1.569, 9.838], [4.43, 5.777, 11.486], [3.984, 0.927, 11.35], [9.232, 0.253, 5.944], [7.459, 5.782, 10.806], [1.556, 1.984, 15.296], [0.744, 7.982, 7.505], [3.233, 3.182, 7.714], [9.786, 8.64, 7.416], [1.101, 7.456, 9.036], [7.53, 5.58, 7.738], [8.826, 3.444, 6.523], [0.48, 1.343, 7.562], [0.002, 1.269, 6.002], [3.533, 9.895, 5.152], [3.18, 5.895, 10.462], [3.462, 3.5, 6.115], [7.404, 2.807, 6.052], [4.726, 8.61, 7.116], [8.807, 0.345, 8.563], [3.287, 2.171, 5.208], [6.284, 8.943, 13.47], [3.953, 1.818, 8.263], [9.873, 2.923, 12.618], [2.821, 0.724, 5.755], [8.078, 5.148, 16.302], [9.991, 2.781, 5.595], [7.34, 0.6, 14.424], [9.069, 2.975, 8.065], [6.398, 7.511, 12.824], [6.768, 6.92, 7.316], [9.789, 1.638, 8.622], [0.836, 6.633, 6.575], [8.992, 4.204, 13.061], [7.237, 9.408, 7.07], [4.856, 10.044, 11.115], [9.735, 5.091, 14.159], [9.961, 0.266, 12.2], [3.229, 7.18, 5.502], [1.272, 0.677, 5.241], [7.482, 7.297, 11.57], [4.876, 1.92, 12.249], [6.065, 8.455, 9.367], [1.619, 3.754, 18.314], [8.967, 5.4, 20.135], [2.722, 1.79, 16.424], [10.134, 5.423, 23.798], [2.077, 5.429, 23.838], [7.646, 3.681, 22.03], [2.499, 1.938, 18.617], [0.929, 0.173, 23.418], [1.005, 1.985, 20.05], [10.172, 3.673, 21.841], [2.079, 8.922, 23.838], [2.36, 2.75, 14.088], [4.879, 5.435, 23.779], [10.364, 0.148, 19.739], [3.51, 8.928, 22.303], [10.49, 3.743, 19.774], [10.291, 4.745, 16.189], [3.779, 1.932, 20.212], [4.881, 1.934, 23.781], [1.006, 5.58, 20.143], [10.171, 7.175, 21.842], [4.92, 7.18, 21.821], [5.542, 2.85, 15.016], [6.375, 1.886, 20.016], [8.762, 5.431, 22.326], [3.78, 5.266, 19.921], [8.762, 1.931, 22.325], [0.93, 7.176, 23.42], [7.648, 7.183, 22.03], [6.17, 0.183, 23.413], [4.879, 8.932, 23.777], [2.548, 9.137, 18.253], [0.931, 3.674, 23.42], [2.391, 0.175, 22.02], [4.919, 3.678, 21.825], [6.277, 5.447, 20.036], [4.28, 2.958, 17.967], [4.915, 0.023, 15.2], [6.172, 3.682, 23.413], [6.667, 3.707, 18.177], [9.136, 8.956, 20.241], [7.319, 5.432, 23.842], [6.367, 9.001, 19.219], [2.394, 3.678, 22.023], [10.135, 8.931, 23.797], [7.989, 9.095, 17.679], [9.29, 3.679, 18.104], [2.081, 1.924, 23.837], [3.885, 9.008, 20.101], [6.172, 7.182, 23.41], [9.05, 2.031, 20.223], [1.637, 5.325, 15.364], [5.142, 7.151, 19.5], [7.638, 5.492, 18.446], [1.042, 8.646, 19.488], [3.511, 1.927, 22.306], [7.322, 1.934, 23.848], [7.644, 0.184, 22.031], [5.218, 3.635, 19.688], [7.319, 8.934, 23.843], [3.51, 5.43, 22.305], [5.273, 0.122, 19.677], [2.391, 7.178, 22.018], [8.762, 8.933, 22.324], [8.866, 0.322, 18.386], [3.395, 7.22, 18.235], [1.312, 0.31, 18.298], [4.918, 0.181, 21.824], [10.139, 1.924, 23.794], [10.17, 0.171, 21.838], [10.152, 7.18, 19.698], [7.834, 2.09, 18.589], [8.7, 7.305, 18.254], [6.458, 4.814, 15.228], [4.589, 5.261, 15.715], [2.57, 0.554, 12.009], [3.21, 4.459, 14.58], [2.255, 5.629, 18.572], [10.079, 1.907, 10.177], [9.697, 9.356, 16.506], [6.438, 0.868, 17.625], [3.931, 0.228, 18.118], [0.998, 0.488, 14.877], [1.318, 8.19, 11.739], [9.726, 7.782, 11.487], [1.133, 9.892, 12.725], [0.45, 6.096, 17.667], [6.144, 6.688, 17.877], [1.854, 8.937, 16.422], [6.548, 1.977, 13.281], [4.831, 1.535, 16.537], [0.326, 2.867, 15.865], [0.994, 6.613, 13.454]]}, "structure_after_r2SCAN": {"cell_angstrom": [10.5, 10.5, 29.0], "elements": "Si O O O O O Si O O O O O Si Si O Si O O O Si O O O Si O Si Si Si O O Si Si O Si Si Si O O O Si Si O Si O O Si O O O O O Si O Si O O O O Si O Si O Si O O O O O O O O O O O O O O O Hf Hf O O O O O Hf Hf Hf Hf O O O O O O O Hf O Hf Hf O Hf O Hf Hf O O O O O Hf O O O O O O Hf O O O Hf O O Hf Hf O Hf O O Hf O Hf Hf O Hf O O O O O O Hf Hf O Sn O O Sn Sn O O O O O O Ag Sn O O O Sn Sn O Ag", "tags": "110111110011111110000100100001110110001000001000001010101010001011100111111222121221212111212211212222212221112112122112121111122212212211122211111111111111111111111", "positions_angstrom": [[9.477, 1.617, 11.565], [0.481, 8.724, 13.962], [5.498, 1.942, 7.722], [5.16, 7.476, 11.64], [7.861, 1.798, 11.468], [3.566, 8.298, 9.597], [2.689, 6.956, 9.326], [7.735, 3.861, 13.747], [8.62, 5.064, 6.622], [3.021, 6.167, 7.928], [4.218, 5.106, 12.741], [8.72, 4.85, 11.546], [4.904, 8.656, 10.385], [6.678, 9.98, 14.496], [6.635, 6.465, 13.73], [0.868, 9.518, 15.327], [6.073, 5.254, 10.823], [2.45, 4.68, 5.719], [6.457, 4.384, 7.951], [3.416, 8.642, 6.183], [3.221, 0.674, 7.362], [8.164, 5.854, 9.216], [1.993, 8.897, 6.979], [6.089, 3.212, 6.899], [7.39, 9.091, 15.61], [8.752, 9.887, 7.244], [2.376, 6.126, 6.413], [6.188, 8.374, 7.734], [5.011, 3.895, 5.896], [3.784, 1.571, 9.812], [4.629, 5.79, 11.402], [4.044, 0.944, 11.294], [9.232, 0.253, 5.944], [7.648, 5.731, 10.732], [1.698, 2.051, 14.811], [0.744, 7.982, 7.505], [3.233, 3.182, 7.714], [9.786, 8.64, 7.416], [1.147, 7.475, 9.039], [7.53, 5.58, 7.738], [8.826, 3.444, 6.523], [0.48, 1.343, 7.562], [0.002, 1.269, 6.002], [3.533, 9.895, 5.152], [3.36, 5.915, 10.41], [3.462, 3.5, 6.115], [7.404, 2.807, 6.052], [4.726, 8.61, 7.116], [8.807, 0.345, 8.563], [3.287, 2.171, 5.208], [6.662, 9.103, 13.09], [3.953, 1.818, 8.263], [9.939, 2.781, 12.616], [2.821, 0.724, 5.755], [8.598, 5.542, 15.9], [9.991, 2.781, 5.595], [7.486, 0.859, 14.182], [9.069, 2.975, 8.065], [6.656, 7.592, 12.651], [6.768, 6.92, 7.316], [9.789, 1.638, 8.622], [0.836, 6.633, 6.575], [9.198, 4.174, 12.975], [7.237, 9.408, 7.07], [4.907, 10.066, 11.075], [10.165, 5.1, 13.84], [10.0, 0.151, 11.977], [3.229, 7.18, 5.502], [1.272, 0.677, 5.241], [7.742, 7.224, 11.465], [4.976, 1.974, 12.087], [6.131, 8.49, 9.35], [1.907, 3.916, 17.675], [9.452, 5.587, 19.608], [2.99, 1.968, 15.847], [10.551, 5.647, 23.188], [2.494, 5.652, 23.227], [8.062, 3.904, 21.419], [2.828, 2.126, 18.047], [1.346, 0.397, 22.807], [1.404, 2.196, 19.498], [10.588, 3.896, 21.23], [2.495, 9.146, 23.227], [2.397, 2.901, 13.603], [5.295, 5.658, 23.168], [10.705, 0.388, 19.135], [3.926, 9.151, 21.692], [10.941, 3.984, 19.223], [10.611, 4.814, 15.834], [4.175, 2.144, 19.611], [5.297, 2.158, 23.17], [1.522, 5.795, 19.435], [10.588, 7.398, 21.231], [5.337, 7.403, 21.21], [5.445, 2.944, 14.578], [6.767, 2.154, 19.416], [9.179, 5.654, 21.715], [4.18, 5.44, 19.11], [9.178, 2.154, 21.714], [1.346, 7.399, 22.809], [8.064, 7.406, 21.419], [6.587, 0.406, 22.802], [5.296, 9.156, 23.166], [2.917, 9.316, 17.764], [1.347, 3.898, 22.809], [2.808, 0.398, 21.409], [5.336, 3.902, 21.214], [6.687, 5.597, 19.471], [4.602, 3.085, 17.365], [5.156, -0.052, 14.852], [6.588, 3.905, 22.802], [6.988, 3.948, 17.369], [9.506, 9.222, 19.598], [7.736, 5.656, 23.232], [6.705, 9.137, 18.67], [2.81, 3.902, 21.412], [10.551, 9.154, 23.186], [8.368, 9.276, 17.298], [9.617, 3.94, 17.605], [2.497, 2.148, 23.226], [4.277, 9.202, 19.501], [6.588, 7.406, 22.799], [9.438, 2.254, 19.606], [2.222, 5.265, 15.42], [5.502, 7.276, 18.842], [8.124, 5.655, 18.008], [1.454, 8.899, 19.023], [3.927, 2.151, 21.695], [7.738, 2.158, 23.237], [8.06, 0.408, 21.42], [5.546, 3.839, 19.044], [7.735, 9.157, 23.232], [3.926, 5.653, 21.694], [5.666, 0.324, 19.105], [2.807, 7.401, 21.407], [9.178, 9.157, 21.713], [9.194, 0.61, 17.773], [3.772, 7.439, 17.61], [1.654, 0.5, 17.7], [5.335, 0.404, 21.213], [10.555, 2.148, 23.183], [10.586, 0.394, 21.228], [10.642, 7.369, 19.097], [8.181, 2.31, 17.996], [8.982, 7.469, 17.884], [6.739, 5.234, 15.331], [4.812, 5.308, 15.582], [2.639, 0.552, 11.948], [3.682, 4.178, 14.423], [2.646, 5.79, 17.643], [10.204, 1.931, 10.128], [10.181, 9.359, 16.356], [6.722, 1.011, 17.158], [4.239, 0.41, 17.601], [1.196, 0.506, 14.492], [1.711, 8.029, 11.716], [10.137, 7.277, 11.703], [1.208, 9.808, 12.438], [0.712, 6.378, 17.147], [6.491, 6.702, 17.219], [2.292, 9.013, 15.898], [6.678, 2.216, 13.025], [5.094, 1.551, 16.044], [0.482, 2.875, 15.474], [1.994, 6.854, 13.798]]}, "run_times": ["melt and quench of 2 cells with the learned potential PET-MAD, 64 runs (165 atoms): 2,189 to 5,012 s each on 4 vCPUs (AMD EPYC, Intel Xeon).", "r²SCAN relaxation, 127 runs (165 atoms): 136 to 1,533 s each on 16 vCPUs (AMD EPYC, Intel Xeon).", "HSE06 single point, 4 runs (165 atoms): 758 to 1,166 s each on 16 vCPUs (Intel Xeon)."]}